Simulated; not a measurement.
{"formula": "OsICl6", "space_group": "C2/m", "property": "magnetic ordering temperature, exchange couplings and magnons", "method": {"name": "r²SCAN+rVV10 fit to collinear orders' energies, with a classical Monte Carlo", "program": "The DFT code and UppASD 6.0.2", "known_error": "On insulators in our tests, it came within a quarter of the measured ordering temperature for 8 of 17, and was mostly too high."}, "notes": ["These values belong to the calculated collinear order, which may well not be the real one, and another order would have others.", "The couplings are from the energies of collinear orders, with the relaxed crystal held. 14 runs were made, in cells of up to 32 atoms. The k-meshes have 24 to 48 points.", "The Curie–Weiss temperature is much rougher than an ordering temperature, and can have the wrong sign where couplings compete.", "A coupling's neighbours are the number of such pairs that an atom of its first site has, on average.", "With the same couplings, quantum spins S would have mean-field and Curie–Weiss temperatures (S + 1)/S times as large as these classical ones.", "The values leave out spin–orbit coupling.", "The remaining notes are on the crystal's structure and ground state.", "Without a U, the gap in r²SCAN+rVV10 of a compound with moments on an open d shell can be several times too narrow.", "The magnetic orders were compared without spin–orbit coupling, which is strong on Os, and can change which is lowest.", "r²SCAN+rVV10 can choose the wrong magnetic order, or give one to a crystal that really has none."], "caution": "Some of these results are doubtful; see the notes after them.", "structure": {"cell": {"a": 10.648, "b": 7.783, "c": 6.852, "beta": 128.43}, "sites": [["Os", "2a", 0, 0, 0], ["I", "2d", 0, 0.5, 0.5], ["Cl", "4g", 0, 0.2923, 0], ["Cl", "4i", 0.1496, 0, 0.8666], ["Cl", "4i", 0.2304, 0, 0.424]], "relaxed_in": "r²SCAN+rVV10", "starting_structure": "a calculated one from the Alexandria database"}, "values": {"neel_temperature_K": null, "mean_field_temperature_K": null, "curie_weiss_temperature_K": -59, "model_keeps_the_order": null, "magnon_bandwidth_meV": null, "mean_spins_with_what_they_induce_μB": {"Os": 3.0}, "chief_couplings": [{"pair": "Os–Os", "distance_Å": 6.59, "neighbours": 4, "spins": "opposed", "J_meV": -2.22}, {"pair": "Os–Os", "distance_Å": 6.72, "neighbours": 4, "spins": "opposed", "J_meV": -1.82}, {"pair": "Os–Os", "distance_Å": 6.85, "neighbours": 2, "spins": "parallel", "J_meV": -2.66}, {"pair": "Os–Os", "distance_Å": 7.78, "neighbours": 2, "spins": "parallel", "J_meV": -0.59}, {"pair": "Os–Os", "distance_Å": 8.34, "neighbours": 2, "spins": "parallel", "J_meV": 3.67}]}, "ground_state": {"method": "r²SCAN+rVV10", "program": "dft", "energy_above_hull_meV_per_atom": 28, "magnetic_order": "antiferromagnetic"}, "notes_on_the_results": {"notes": ["They are fitted to E = −Σ J e·e over pairs of unit vectors, so a positive J favours parallel spins. There are 5 couplings, out to 8.3 Å, which take in those of longer bonds. The fit misses the energies by 0.19 meV per spin, where those energies span 16 meV per spin. So large a misfit could hide weak couplings that matter, so the results are rough.", "All of one atom's couplings add up to: Os +17.0 meV. In such a sum each counts as positive where it favours this order. In the model, parallel spins lie 16 meV per spin above this order, with the structure held.", "Cooled in UppASD, the model ends in a spiral or canted state, 0.31 meV per spin below this order. That gain is 3.5% of the cooled state's energy. In that state the Os–Os pairs at 6.72 Å that are opposed in this order have a mean cosine of −0.71, and the Os–Os pairs at 6.85 Å that are parallel in this order have a mean cosine of +0.09. The gain is under twice what the fit misses its own energies by, so it doesn't show which state is really lower.", "In a classical Monte Carlo (UppASD) the cooled state orders at 39 K, against 68 K in mean field. Since that state isn't the collinear order that was calculated, neither of its temperatures is given as a value.", "The remaining notes are on the crystal's structure and ground state.", "The crystal's relaxation began in space group C2/c with 16 atoms in the primitive cell, and ended within 0.03 Å of the higher symmetry of space group C2/m."]}, "run_times": {"this_property": ["r²SCAN+rVV10 single point, 14 runs (spin-polarised): from 9 s (16 atoms, 48 k-points) to 46 s (32 atoms, 30 k-points) on 16 vCPUs, summing to 6.8 min.", "UppASD, classical Heisenberg Monte Carlo temperature scan with the model's ground state (4 spins and 28 couplings per cell, supercells of some thousands of spins): 86 s on 16 vCPUs (AMD EPYC).", "Together these used 2.2 vCPU-hours."]}}